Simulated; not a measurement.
{"material": "amorphous Sc₂O₃ on monolayer MoTe₂", "family": "amorphous insulators on monolayer channels", "design": {"channel": "MoTe2", "host": "Sc", "guest": null, "share": 0.3, "nitrogen": 0}, "what": "one periodic stack of amorphous Sc₂O₃ and monolayer MoTe₂, with two interfaces", "formula": "Mo12Sc58H8O91Te24", "method": "A stack is periodic, with one perfect trigonal prismatic sheet of 12 formula units between the two faces of a film of the insulator. The film was melted and quenched alone by the learned potential PET-MAD, with every mass set to 25 u, and four hydrogens on each face, which extra anions balance (two H₂O in an oxide). Restraints kept it within 21 Å, the anions apart, and each hydrogen on an anion near its face. That potential, with D3's dispersion, laid the sheet on the film and set the stack's height. Then r²SCAN+rVV10 relaxed its atoms for up to about eight steps at Γ, and r²SCAN at one other k-point lined up the sheet and the film's middle by the potentials at their atoms. The insulator's edges are medians over 6 cells of the glass alone, which PET-MAD quenched and r²SCAN relaxed. They are from PBE0 with 1/ε∞ of exact exchange, in one snapshot of PET-MAD's zero-point and 300 K vibrations. The sheet is cut from the 2H crystal, as r²SCAN+rVV10 relaxes that. Its edges are the free sheet's in HSE06, each moved as spin–orbit coupling moves r²SCAN's. The code is our DFT code, but for the crystal, the spin–orbit shifts and the glass's ε∞, which are VASP's.", "check_against_measurements": {"summary": "This method failed its check, against 20 barriers for holes by photoemission on MoS₂ and WS₂ of one or more layers. A change of insulator was 1.31 eV off (root mean square), where 0.5 was allowed and predicting no change gives 1.28. The values were 1.0 eV off, and the worst, one each of TiO₂ and ZnO, 2.5 eV. Three changes of channel on silica were 0.95 eV off, against 0.57. Six conduction edges by internal photoemission were from 0.4 eV too low to 1.4 eV too high. These figures are from before hydrogen was tethered to the anions in the melt. The channel's gap, which the barrier for electrons subtracts, is unchecked, as are the density, the permittivity and the bonds.", "properties": {}}, "caveats": ["The barriers rest on the dipoles of the film's faces, which the potential and the assumed amount of hydrogen set, and the standard errors leave that out. The potential feels no long-range field, and nothing keeps a film unpolarised. So a stack's barriers are for the film's middle, between faces whose own can differ by 2 eV. An insulator that is grown on a sheet may meet it quite differently, and its screening of the sheet's gap isn't included.", "A stack has a gap if r²SCAN gives it over 0.3 eV at its one k-point. The others are averaged in, and the mean is unsound if they are the majority.", "By our own rule, a cell is partly crystallised if its cations' strongest Bragg peak is over half a perfect crystal's. Glassy ones have 0.15 to 0.4 of it, and some lie between.", "The hybrid's gaps of these glasses can miss those of real films by about 2 eV either way. Silica's is 9.9 eV against a measured 8.9 (Afanas'ev and Stesmans, 2000).", "The quick quench leaves defects in some films, such as molecules of water, or silicon with under four anions."], "this_stack": {"electron_barrier_ev": 2.346, "hole_barrier_ev": 2.058, "r2scan_gap_at_one_k_point_ev": 1.499}, "mean_of_all_stacks": {"electron_barrier_ev": 2.34, "hole_barrier_ev": 2.064, "percent_with_a_gap": 100.0}, "partly_crystallised": false, "strongest_bragg_peak_of_the_cations": 0.214, "closest_pair_across_without_hydrogen": {"atoms": "Te–O", "angstrom": 2.89}, "hydrogens_on_no_anion": 0, "oxygens_with_two_or_more_hydrogens": 0, "quench_ps": 14.4, "structure_from_learned_potential": {"lattice_angstrom": [[12.271, 0.0, 0.0], [-6.135, 10.627, 0.0], [0.0, 0.0, 22.885]], "sites_fractional": [["Mo", 0.1188, 0.6683, 0.0698], ["Te", 0.7836, 0.3347, 0.9943], ["Te", 0.7887, 0.3369, 0.15], ["Mo", 0.285, 0.0004, 0.0694], ["Te", 0.9522, 0.6678, 0.9915], ["Te", 0.9541, 0.6695, 0.1495], ["Mo", 0.1212, 0.1688, 0.0708], ["Te", 0.7859, 0.8353, 0.992], ["Te", 0.7874, 0.834, 0.1504], ["Mo", 0.2888, 0.5014, 0.0707], ["Te", 0.9526, 0.1652, 0.9934], ["Te", 0.9544, 0.1684, 0.15], ["Mo", 0.4523, 0.8338, 0.0709], ["Te", 0.1201, 0.4988, 0.9928], ["Te", 0.1201, 0.5019, 0.1472], ["Mo", 0.4542, 0.3362, 0.0708], ["Te", 0.1188, 0.0009, 0.9916], ["Te", 0.1196, 0.0009, 0.1484], ["Mo", 0.6211, 0.6689, 0.0711], ["Te", 0.2884, 0.3351, 0.9919], ["Te", 0.2873, 0.335, 0.1494], ["Mo", 0.7872, 0.0005, 0.0722], ["Te", 0.4548, 0.6681, 0.9928], ["Te", 0.4538, 0.6685, 0.1494], ["Mo", 0.6195, 0.1693, 0.0729], ["Te", 0.2871, 0.8337, 0.991], ["Te", 0.2847, 0.8345, 0.1478], ["Mo", 0.7873, 0.5034, 0.0715], ["Te", 0.4544, 0.1683, 0.9928], ["Te", 0.4488, 0.166, 0.1489], ["Mo", 0.9525, 0.8343, 0.0704], ["Te", 0.621, 0.5027, 0.9921], ["Te", 0.6203, 0.5023, 0.1498], ["Mo", 0.9517, 0.3327, 0.071], ["Te", 0.6211, 0.0039, 0.9949], ["Te", 0.6189, 0.0001, 0.1497], ["Sc", 0.4731, 0.3011, 0.7859], ["O", 0.8554, 0.1435, 0.3822], ["Sc", 0.3279, 0.1861, 0.4128], ["O", 0.612, 0.1773, 0.2654], ["O", 0.6263, 0.4693, 0.4409], ["Sc", 0.6959, 0.4616, 0.6766], ["O", 0.7815, 0.1411, 0.6741], ["O", 0.1468, 0.1572, 0.4458], ["O", 0.8167, 0.7845, 0.5811], ["Sc", 0.2164, 0.9481, 0.7789], ["O", 0.8861, 0.2917, 0.8764], ["Sc", 0.7657, 0.9553, 0.3757], ["O", 0.415, 0.7201, 0.5139], ["Sc", 0.9948, 0.5927, 0.4579], ["O", 0.51, 0.2332, 0.3874], ["O", 0.8935, 0.4095, 0.7813], ["O", 0.3473, 0.889, 0.5617], ["Sc", 0.4074, 0.5925, 0.5717], ["Sc", 0.8132, 0.0416, 0.612], ["Sc", 0.6389, 0.6783, 0.3441], ["Sc", 0.481, 0.9906, 0.7673], ["O", 0.5804, 0.8943, 0.7639], ["Sc", 0.0713, 0.1569, 0.7874], ["O", 0.0169, 0.5217, 0.6696], ["Sc", 0.0768, 0.1184, 0.3618], ["Sc", 0.8094, 0.1531, 0.4733], ["O", 0.3002, 0.2127, 0.6269], ["Sc", 0.2299, 0.8328, 0.3961], ["O", 0.7528, 0.3327, 0.6542], ["O", 0.5434, 0.6786, 0.6364], ["Sc", 0.4774, 0.8091, 0.3495], ["O", 0.6327, 0.9946, 0.5804], ["Sc", 0.1867, 0.5222, 0.6744], ["O", 0.2101, 0.4559, 0.405], ["O", 0.7093, 0.226, 0.4269], ["O", 0.2732, 0.5063, 0.2743], ["O", 0.3751, 0.3813, 0.7581], ["O", 0.8384, 0.5866, 0.6147], ["O", 0.8412, 0.5717, 0.7335], ["Sc", 0.564, 0.7449, 0.8185], ["O", 0.6762, 0.9492, 0.4558], ["O", 0.8921, 0.0141, 0.7924], ["Sc", 0.6216, 0.4187, 0.3572], ["O", 0.5295, 0.3172, 0.7057], ["Sc", 0.042, 0.3864, 0.8177], ["O", 0.6453, 0.8295, 0.3168], ["O", 0.1884, 0.5202, 0.7623], ["O", 0.3902, 0.1146, 0.772], ["O", 0.4107, 0.2274, 0.4974], ["O", 0.0542, 0.604, 0.2725], ["O", 0.0013, 0.29, 0.4655], ["O", 0.9448, 0.8913, 0.4822], ["Sc", 0.6304, 0.1407, 0.6222], ["Sc", 0.485, 0.049, 0.4035], ["O", 0.7309, 0.9063, 0.677], ["O", 0.8619, 0.0383, 0.5249], ["O", 0.9609, 0.4792, 0.3926], ["O", 0.5983, 0.8526, 0.889], ["Sc", 0.9035, 0.7899, 0.404], ["O", 0.1284, 0.9781, 0.5653], ["O", 0.2316, 0.9669, 0.6867], ["O", 0.3497, 0.8037, 0.7206], ["Sc", 0.0155, 0.3447, 0.3798], ["O", 0.4713, 0.6448, 0.3916], ["Sc", 0.2053, 0.676, 0.5521], ["O", 0.6481, 0.5845, 0.715], ["O", 0.0117, 0.5199, 0.537], ["Sc", 0.7461, 0.7553, 0.6657], ["Sc", 0.6005, 0.281, 0.4729], ["O", 0.8377, 0.2571, 0.5553], ["O", 0.0868, 0.5825, 0.8523], ["O", 0.3046, 0.4546, 0.6423], ["Sc", 0.7439, 0.2943, 0.8263], ["O", 0.1668, 0.3289, 0.8353], ["Sc", 0.9053, 0.3284, 0.6972], ["O", 0.725, 0.7673, 0.7866], ["Sc", 0.2883, 0.3865, 0.3395], ["Sc", 0.2311, 0.6509, 0.2773], ["Sc", 0.7377, 0.222, 0.3379], ["Sc", 0.3451, 0.0436, 0.5278], ["Sc", 0.1622, 0.2612, 0.6394], ["O", 0.3247, 0.8907, 0.821], ["O", 0.9082, 0.3065, 0.2986], ["O", 0.3036, 0.6776, 0.6254], ["O", 0.3465, 0.9668, 0.3346], ["Sc", 0.3028, 0.6344, 0.4396], ["Sc", 0.5118, 0.9106, 0.5109], ["O", 0.6981, 0.3988, 0.5363], ["Sc", 0.9489, 0.6018, 0.8025], ["Sc", 0.5097, 0.5369, 0.4542], ["O", 0.7312, 0.7757, 0.4163], ["Sc", 0.296, 0.8583, 0.6473], ["O", 0.9654, 0.2447, 0.7588], ["O", 0.0964, 0.9927, 0.8101], ["O", 0.421, 0.8644, 0.4252], ["Sc", 0.9133, 0.8606, 0.789], ["O", 0.7518, 0.3987, 0.3212], ["O", 0.6468, 0.3901, 0.8226], ["O", 0.3682, 0.374, 0.4144], ["O", 0.5871, 0.0152, 0.3399], ["O", 0.2177, 0.5116, 0.5219], ["Sc", 0.5016, 0.783, 0.69], ["O", 0.2888, 0.0007, 0.4415], ["Sc", 0.6907, 0.5899, 0.8033], ["Sc", 0.2473, 0.7107, 0.7931], ["O", 0.6618, 0.1294, 0.7906], ["O", 0.3588, 0.6637, 0.8474], ["Sc", 0.9201, 0.5689, 0.3286], ["Sc", 0.4686, 0.5069, 0.6888], ["Sc", 0.2238, 0.3506, 0.4743], ["Sc", 0.4376, 0.3203, 0.573], ["O", 0.0991, 0.7384, 0.7588], ["Sc", 0.0852, 0.9962, 0.6578], ["O", 0.1024, 0.2762, 0.3304], ["Sc", 0.7554, 0.8445, 0.5006], ["O", 0.8847, 0.6552, 0.4926], ["O", 0.5176, 0.0819, 0.4921], ["O", 0.1112, 0.7539, 0.6065], ["O", 0.6141, 0.6586, 0.5173], ["O", 0.8719, 0.6939, 0.837], ["Sc", 0.8465, 0.4271, 0.5808], ["O", 0.2701, 0.694, 0.3592], ["Sc", 0.3349, 0.4874, 0.8076], ["O", 0.9403, 0.8361, 0.6967], ["O", 0.254, 0.1915, 0.3363], ["Sc", 0.3968, 0.1452, 0.6763], ["O", 0.052, 0.3458, 0.6411], ["O", 0.5753, 0.4756, 0.6119], ["O", 0.928, 0.9445, 0.3576], ["Sc", 0.464, 0.9937, 0.2733], ["Sc", 0.0439, 0.0723, 0.5252], ["Sc", 0.7652, 0.0405, 0.75], ["O", 0.4444, 0.634, 0.7424], ["O", 0.4858, 0.0304, 0.679], ["Sc", 0.9872, 0.6675, 0.6763], ["O", 0.4831, 0.173, 0.5965], ["Sc", 0.0369, 0.3604, 0.5471], ["O", 0.781, 0.6318, 0.3433], ["O", 0.9961, 0.0754, 0.6181], ["O", 0.5124, 0.4824, 0.3094], ["O", 0.0331, 0.7331, 0.3868], ["O", 0.1381, 0.2619, 0.5498], ["Sc", 0.7142, 0.5759, 0.5459], ["O", 0.3953, 0.444, 0.5233], ["O", 0.5254, 0.5636, 0.8392], ["O", 0.1344, 0.1466, 0.7113], ["Sc", 0.9812, 0.798, 0.5511], ["O", 0.1826, 0.7059, 0.4671], ["O", 0.409, 0.8105, 0.2675], ["H", 0.9318, 0.3769, 0.2728], ["H", 0.6297, 0.2542, 0.2465], ["H", 0.5216, 0.4793, 0.2675], ["H", 0.2181, 0.4437, 0.2465], ["H", 0.3814, 0.6994, 0.886], ["H", 0.0981, 0.5971, 0.8938], ["H", 0.877, 0.2238, 0.9009], ["H", 0.5916, 0.926, 0.8813]]}, "structure_after_r2scan": {"lattice_angstrom": [[12.271, 0.0, 0.0], [-6.135, 10.627, 0.0], [0.0, 0.0, 22.885]], "sites_fractional": [["Mo", 0.0679, 0.6089, 0.0701], ["Te", 0.7345, 0.2755, 0.9916], ["Te", 0.7401, 0.2777, 0.1465], ["Mo", 0.2378, 0.9434, 0.0697], ["Te", 0.9043, 0.6094, 0.99], ["Te", 0.9039, 0.6094, 0.1501], ["Mo", 0.0718, 0.1109, 0.0698], ["Te", 0.7398, 0.7753, 0.9913], ["Te", 0.7396, 0.7772, 0.1491], ["Mo", 0.2436, 0.4445, 0.0705], ["Te", 0.9043, 0.1075, 0.9905], ["Te", 0.9044, 0.1093, 0.1485], ["Mo", 0.4045, 0.7752, 0.0698], ["Te", 0.075, 0.4434, 0.9931], ["Te", 0.0714, 0.4414, 0.147], ["Mo", 0.4026, 0.2733, 0.0711], ["Te", 0.0707, 0.9425, 0.9912], ["Te", 0.071, 0.9432, 0.1486], ["Mo", 0.573, 0.6122, 0.0699], ["Te", 0.2399, 0.2766, 0.9913], ["Te", 0.238, 0.2767, 0.1498], ["Mo", 0.7388, 0.9427, 0.0692], ["Te", 0.4081, 0.6108, 0.9909], ["Te", 0.4084, 0.6125, 0.1493], ["Mo", 0.5685, 0.1101, 0.0703], ["Te", 0.237, 0.7757, 0.9918], ["Te", 0.236, 0.7747, 0.1472], ["Mo", 0.7401, 0.4456, 0.0696], ["Te", 0.4036, 0.1096, 0.9907], ["Te", 0.4023, 0.1063, 0.1497], ["Mo", 0.905, 0.7744, 0.0703], ["Te", 0.5699, 0.4422, 0.9922], ["Te", 0.5721, 0.4437, 0.1478], ["Mo", 0.9038, 0.2735, 0.0688], ["Te", 0.5698, 0.9437, 0.9911], ["Te", 0.5715, 0.9434, 0.1473], ["Sc", 0.491, 0.3104, 0.7865], ["O", 0.8618, 0.165, 0.3796], ["Sc", 0.3273, 0.1868, 0.4154], ["O", 0.6045, 0.1858, 0.2715], ["O", 0.6412, 0.5431, 0.4006], ["Sc", 0.7146, 0.4703, 0.683], ["O", 0.8056, 0.1542, 0.665], ["O", 0.1525, 0.1739, 0.4444], ["O", 0.8342, 0.8062, 0.5905], ["Sc", 0.2333, 0.9636, 0.7797], ["O", 0.9046, 0.3069, 0.8758], ["Sc", 0.7631, 0.9704, 0.3656], ["O", 0.4395, 0.7217, 0.5085], ["Sc", 0.9965, 0.6078, 0.459], ["O", 0.5086, 0.2334, 0.3967], ["O", 0.9106, 0.4261, 0.7812], ["O", 0.3493, 0.8893, 0.5623], ["Sc", 0.4077, 0.6038, 0.5757], ["Sc", 0.8204, 0.028, 0.6118], ["Sc", 0.6671, 0.6811, 0.3397], ["Sc", 0.4998, 0.0065, 0.7664], ["O", 0.6025, 0.9132, 0.7671], ["Sc", 0.0867, 0.1718, 0.7878], ["O", 0.0452, 0.5456, 0.6789], ["Sc", 0.0927, 0.1504, 0.3574], ["Sc", 0.8027, 0.1568, 0.4706], ["O", 0.3258, 0.2364, 0.6274], ["Sc", 0.2352, 0.8394, 0.3983], ["O", 0.7784, 0.3534, 0.646], ["O", 0.5555, 0.6887, 0.6366], ["Sc", 0.4764, 0.8015, 0.347], ["O", 0.6445, 0.9957, 0.5776], ["Sc", 0.2056, 0.5384, 0.6789], ["O", 0.2136, 0.4614, 0.4161], ["O", 0.6925, 0.2113, 0.4215], ["O", 0.2597, 0.5123, 0.2743], ["O", 0.3971, 0.3958, 0.7607], ["O", 0.8427, 0.596, 0.6224], ["O", 0.858, 0.5901, 0.7389], ["Sc", 0.5914, 0.7651, 0.8197], ["O", 0.6822, 0.9607, 0.4501], ["O", 0.9044, 0.0307, 0.7968], ["Sc", 0.5799, 0.3951, 0.3511], ["O", 0.5554, 0.3175, 0.7089], ["Sc", 0.06, 0.4021, 0.8169], ["O", 0.6412, 0.8233, 0.3142], ["O", 0.2144, 0.5384, 0.7667], ["O", 0.406, 0.125, 0.7714], ["O", 0.4042, 0.2245, 0.4997], ["O", 0.0453, 0.6094, 0.2741], ["O", 0.9828, 0.3033, 0.4715], ["O", 0.9559, 0.9003, 0.4804], ["Sc", 0.6528, 0.1544, 0.6155], ["Sc", 0.4997, 0.0517, 0.4016], ["O", 0.741, 0.9146, 0.6822], ["O", 0.8721, 0.0543, 0.5232], ["O", 0.9501, 0.4855, 0.3961], ["O", 0.6855, 0.8748, 0.888], ["Sc", 0.9297, 0.8336, 0.3899], ["O", 0.1447, 0.9939, 0.564], ["O", 0.2481, 0.9815, 0.6866], ["O", 0.3699, 0.8158, 0.7222], ["Sc", 0.0177, 0.3605, 0.3853], ["O", 0.4575, 0.64, 0.3897], ["Sc", 0.1942, 0.6827, 0.5583], ["O", 0.6571, 0.5848, 0.7206], ["O", 0.0072, 0.5219, 0.5406], ["Sc", 0.7684, 0.7679, 0.6832], ["Sc", 0.6035, 0.2581, 0.4858], ["O", 0.7559, 0.2592, 0.5376], ["O", 0.1067, 0.5953, 0.854], ["O", 0.3147, 0.4668, 0.6455], ["Sc", 0.7626, 0.3091, 0.8259], ["O", 0.1828, 0.3428, 0.8346], ["Sc", 0.9225, 0.3466, 0.6935], ["O", 0.746, 0.7788, 0.7779], ["Sc", 0.3083, 0.4235, 0.3454], ["Sc", 0.2224, 0.6572, 0.2784], ["Sc", 0.7476, 0.2467, 0.3363], ["Sc", 0.3338, 0.0409, 0.5277], ["Sc", 0.1779, 0.2748, 0.638], ["O", 0.3452, 0.9081, 0.8216], ["O", 0.9195, 0.3371, 0.299], ["O", 0.3122, 0.6905, 0.6254], ["O", 0.3565, 0.9742, 0.3362], ["Sc", 0.305, 0.6448, 0.4431], ["Sc", 0.5128, 0.9091, 0.5117], ["O", 0.6629, 0.4269, 0.5273], ["Sc", 0.9695, 0.6197, 0.8064], ["Sc", 0.523, 0.5651, 0.4516], ["O", 0.7562, 0.8076, 0.4068], ["Sc", 0.3164, 0.8727, 0.6497], ["O", 0.9803, 0.2594, 0.7564], ["O", 0.1154, 0.0138, 0.8111], ["O", 0.423, 0.8639, 0.4245], ["Sc", 0.9321, 0.8793, 0.7965], ["O", 0.7389, 0.4142, 0.323], ["O", 0.6645, 0.4044, 0.8241], ["O", 0.387, 0.3869, 0.4168], ["O", 0.595, 0.0113, 0.3365], ["O", 0.2263, 0.5284, 0.529], ["Sc", 0.5253, 0.7988, 0.6925], ["O", 0.2778, 0.0008, 0.4432], ["Sc", 0.7094, 0.6009, 0.8069], ["Sc", 0.2683, 0.729, 0.7959], ["O", 0.6848, 0.152, 0.7831], ["O", 0.3942, 0.6966, 0.8482], ["Sc", 0.9138, 0.5837, 0.3298], ["Sc", 0.4828, 0.5185, 0.6896], ["Sc", 0.2504, 0.3632, 0.4784], ["Sc", 0.4652, 0.3387, 0.5705], ["O", 0.1184, 0.7565, 0.7626], ["Sc", 0.0987, 0.0088, 0.6597], ["O", 0.1184, 0.3104, 0.3327], ["Sc", 0.7708, 0.8662, 0.4903], ["O", 0.886, 0.6476, 0.509], ["O", 0.507, 0.0691, 0.4918], ["O", 0.1141, 0.768, 0.6083], ["O", 0.6462, 0.6869, 0.5101], ["O", 0.8899, 0.7113, 0.8413], ["Sc", 0.8265, 0.4467, 0.5672], ["O", 0.2616, 0.6943, 0.361], ["Sc", 0.3583, 0.5062, 0.8091], ["O", 0.9609, 0.8549, 0.7048], ["O", 0.2711, 0.2168, 0.3372], ["Sc", 0.4177, 0.1591, 0.6736], ["O", 0.0658, 0.3634, 0.6389], ["O", 0.5847, 0.4856, 0.6215], ["O", 0.9418, 0.9824, 0.3484], ["Sc", 0.4692, 0.9942, 0.2732], ["Sc", 0.0533, 0.0845, 0.5237], ["Sc", 0.7873, 0.0635, 0.7478], ["O", 0.4662, 0.6496, 0.7443], ["O", 0.4987, 0.0376, 0.676], ["Sc", 0.0014, 0.6805, 0.68], ["O", 0.5078, 0.1909, 0.5929], ["Sc", 0.0544, 0.3823, 0.5478], ["O", 0.8362, 0.7005, 0.3248], ["O", 0.0102, 0.0852, 0.6162], ["O", 0.5066, 0.4938, 0.301], ["O", 0.0377, 0.7441, 0.3924], ["O", 0.1475, 0.2745, 0.5489], ["Sc", 0.7161, 0.6099, 0.5614], ["O", 0.417, 0.4652, 0.5262], ["O", 0.5486, 0.5852, 0.8416], ["O", 0.1471, 0.1612, 0.71], ["Sc", 0.9879, 0.8117, 0.5527], ["O", 0.1853, 0.7141, 0.472], ["O", 0.4024, 0.8091, 0.2677], ["H", 0.9456, 0.412, 0.2758], ["H", 0.6224, 0.2603, 0.2501], ["H", 0.4993, 0.4888, 0.2589], ["H", 0.1798, 0.4342, 0.2704], ["H", 0.4115, 0.7336, 0.887], ["H", 0.1109, 0.6044, 0.896], ["H", 0.8961, 0.239, 0.9001], ["H", 0.7488, 0.955, 0.8729]]}, "definitions": "The barrier for holes is the channel's valence edge less the insulator's, and that for electrons is the insulator's conduction edge less the channel's. By our own rule, the glass's valence edge passes over one filled level for every 20 anions, which in oxides usually puts it 0.2 to 0.7 eV under the highest, and with nitrogen can put it further. Its conduction edge passes over up to as many empty levels that are spread over fewer than ten atoms.", "run_times": ["r²SCAN and HSE06 on the channel in our DFT code, 2 runs (3 to 12 atoms): 17 to 235 s each on 16 vCPUs (AMD EPYC, Intel Xeon).", "melt, quench and vibrations of the glass with PET-MAD, 6 runs (105 atoms): 959 to 2,937 s each on 4 vCPUs (AMD EPYC, Intel Xeon).", "r²SCAN relaxation of the glass in our DFT code, 6 runs (105 atoms): 75 to 466 s each on 16 vCPUs (AMD EPYC, Intel Xeon).", "levels of the glass in our DFT code, once with HSE06 and twice with dielectric-dependent PBE0, 6 runs (105 atoms): 253 to 497 s each on 16 vCPUs (AMD EPYC).", "melt and quench of the film with PET-MAD, 16 runs (157 atoms): 1,163 to 3,237 s each on 4 vCPUs (AMD EPYC, Intel Xeon).", "relaxation of the sheet on the film with PET-MAD and D3, 16 runs (193 atoms): 324 to 1,124 s each on 4 vCPUs (AMD EPYC, Intel Xeon).", "r²SCAN+rVV10 relaxation of the stack in our DFT code, 16 runs (193 atoms): 97 to 194 s each on 16 vCPUs (AMD EPYC)."]}